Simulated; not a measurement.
{"formula": "LaCeBr5", "space_group": "P2_1/m", "property": "relaxed structure and formation energy", "method": {"name": "r²SCAN+U (U = 1 eV on Ce)", "program": "dft", "known_error": "On oxides and halides of Ce and uranium in our tests, it missed measured formation enthalpies by 0.04 eV per atom on average."}, "notes": ["A learned potential took the relaxation's first steps, and DFT finished it. No distortion of lower symmetry was looked for, except any that an order of spins or orbitals brings, so the crystal may be unstable against one.", "The hull is built from a list of measured and predicted phases of these elements, in the same method. Most of those were relaxed by a learned potential and then loosely by DFT, which in a few left the potential's cell as it was.", "The energies of the metals with a U, and of O₂, F₂ and Cl₂, each have a shift that is fitted to measured formation enthalpies.", "A label such as Br1 counts that element's sites, in the structure's order.", "Our list of phases has no other structure of this formula, so none was compared.", "The electrons with a U may settle in several states, and this is the lowest that a search found in this cell. The moment on Ce is the spin alone, without the orbital moment, which opposes the spin and is usually larger.", "In our tests on UO₂, CeO₂ and CeF₃, the gap in r²SCAN+U was about 1 to 3 eV too narrow (against the measured gaps in Chen and Kaltsoyannis, J. Phys. Chem. C 126, 11426, 2022; Lukens et al., Chemical Science, 2023; and Itoh et al., Journal of Luminescence, 2009).", "r²SCAN+U can choose the wrong magnetic order, or give one to a crystal that really has none."], "caution": "Some of these results are doubtful; see the notes after them.", "values": {"formation_energy_eV_per_atom": -2.206, "energy_above_hull_meV_per_atom": 1, "band_gap_eV": 0.46, "gap_is_direct": true, "least_direct_gap_eV": 0.46, "density_g_per_cm3": 4.91, "volume_Å3_per_atom": 32.78, "magnetic_order": "ferromagnetic", "kind_of_order_is_decided_in_this_method": false, "net_moment_μB_per_formula_unit": 2.0, "dimensions_of_bonding": 3, "is_polar": false, "nearest_neighbours_Å": {"Ce–Br": 3.01, "La–Br": 3.05}, "neighbours": {"La": "8 Br at 3.05 to 3.45 Å", "Ce": "7 Br at 3.01 to 3.12 Å", "Br1": "3 La (2 at 3.05 and 1 at 3.20 Å)", "Br2": "3 Ce (2 at 3.04 and 1 at 3.12 Å)", "Br3 and Br5": "1 Ce at 3.05 to 3.07 Å and 2 La at 3.06 to 3.09 Å", "Br4": "2 Ce at 3.01 Å (91° apart) and 1 La at 3.45 Å"}, "lowest_mixture_of_other_formulas": [{"formula": "Ce2Br5", "space_group": "P2_1/m", "share_of_atoms": 0.5, "formation_energy_eV_per_atom": -2.192, "structure_is_from": "the Materials Project"}, {"formula": "La2Br5", "space_group": "P2_1/m", "share_of_atoms": 0.5, "formation_energy_eV_per_atom": -2.221, "structure_is_from": "the Materials Project"}], "energy_above_that_mixture_meV_per_atom": 1}, "structure": {"cell": {"a": 7.887, "b": 4.281, "c": 13.595, "beta": 90.91}, "sites": [["La", "2e", 0.068, 0.25, 0.3365], ["Ce", "2e", 0.5713, 0.25, 0.843], ["Br", "2e", 0.1508, 0.25, 0.5677], ["Br", "2e", 0.3095, 0.25, 0.0124], ["Br", "2e", 0.6573, 0.25, 0.6239], ["Br", "2e", 0.6689, 0.25, 0.2294], ["Br", "2e", 0.9554, 0.25, 0.8238]], "relaxed_in": "r²SCAN+U (U = 1 eV on Ce)", "before_relaxation": {"source": "a calculated one from the Alexandria database", "space_group": "P2_1/m", "cell": {"a": 8.037, "b": 4.241, "c": 13.726, "beta": 90.03}, "sites": [["La", "2e", 0.0732, 0.25, 0.339], ["Ce", "2e", 0.572, 0.25, 0.8442], ["Br", "2e", 0.1493, 0.25, 0.5679], ["Br", "2e", 0.3099, 0.25, 0.0135], ["Br", "2e", 0.6576, 0.25, 0.6262], ["Br", "2e", 0.6617, 0.25, 0.2268], ["Br", "2e", 0.9507, 0.25, 0.8202]]}}, "notes_on_the_results": {"notes": ["Another state ties with parallel spins, which are shown by convention.", "Through its 8 Br, La shares faces with 2 La, edges with 2 La and 2 Ce, and corners with 2 Ce. Through its 7 Br, Ce shares edges with 2 La and 4 Ce, and corners with 2 La.", "The formation energy is relative to double hcp La, Ce's fitted energy and solid Br₂.", "The magnetic order is undecided, since the lowest states are too close to rank with confidence.", "The gap depends on the order: in r²SCAN+U and on the same k-points, another state, with opposed spins and no net moment, has a gap that is 0.08 eV wider.", "Occupations of the f shells' natural orbitals, out of 1 for each spin, with U = 1 eV on Ce: Ce, majority 0.99, 0.12, 0.03, 0.02, 0.01 × 2, 0.00 and minority 0.02, 0.01 × 4, 0.00 × 2.", "The band gap is direct, at the zone-boundary point k = (0.5, 0, −0.5). Both edges of the gap belong to the majority spin. The conduction bands are as low at the zone-boundary point k = (0.5, 0, 0), to within 0.01 eV. Here k is in the reciprocal axes of the conventional cell."]}, "run_times": {"relaxation_and_ground_state": ["The learned potential PET-MAD, first guess at the structure, which DFT may not use (14 atoms): 17 s on 4 vCPUs (AMD EPYC).", "r²SCAN+U single point, 14 runs (14 atoms): from 1.9 min (12 k-points, spin-polarised, light settings) to 5.1 min (24 k-points, spin-polarised, light settings) on 4 vCPUs (Intel Xeon), summing to 52 min.", "r²SCAN+U single point, 16 runs (spin-polarised): from 28 s (28 atoms, 12 k-points, light settings) to 6.5 min (28 atoms, 48 k-points) on 16 vCPUs, summing to 22 min.", "r²SCAN+U search for the lowest filling of the orbitals, 2 runs (14 atoms, 6 k-points, spin-polarised, light settings): 92 s to 1.8 min each on 4 vCPUs (Intel Xeon).", "r²SCAN+U relaxation (14 atoms, 48 k-points, spin-polarised, 7 steps): 1.8 min on 16 vCPUs (AMD EPYC).", "r²SCAN+U single point with band energies, 2 runs (14 atoms, 96 k-points, spin-polarised): 66 s (bands at 108 k-points) and 2.6 min (bands at 39 k-points) on 16 vCPUs.", "Together these used 11 vCPU-hours."]}}